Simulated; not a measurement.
{"series": "SiBr* → Br* + Si* on Mo(110)", "what_changes": "the layer that covers the face", "about": "These values are gathered from the members' own records, and the series may have further members that aren't given here. A pair of members is compared in the methods that have both. The methods disagree on it if two put it in opposite orders, each by more than any stated margin, and it's otherwise too close to tell if one is within that margin. Signs are counted likewise. A percentage is null where the mean size is within the margin. Agreement between methods doesn't show that they're right.", "quantities": [{"quantity": "the top above the reactants, in eV", "methods_and_checks": ["Plane-wave PAW DFT. rev-vdW-DF2 made the structures and vibrations, from starts that learned potentials proposed, and r²SCAN+rVV10, optB88-vdW and RPBE are single points on those structures. optB88-vdW is close kin to rev-vdW-DF2, so their agreement shows little. RPBE has no dispersion, so it binds large fragments too weakly, to the slab and to each other. A star marks what is adsorbed. Energies are electronic, with no zero-point energy unless they say so. PET-MAD ran with D3 dispersion. A covered cell keeps its whole layer, and no barrier to getting through that is counted. Against 15 barriers of small molecules on Ru, Rh, Ir and NiAl, derived from measurements (three are those of functionals that match molecular beams, one of them RPBE), the mean absolute error was 0.41 eV (46% of the mean size) in rev-vdW-DF2, 0.50 (55%) in r²SCAN+rVV10, 0.35 (39%) in optB88-vdW and 0.16 (18%) in RPBE. On average rev-vdW-DF2 put the 7 from the gas 0.56 eV (77%) too low, the 5 splittings on the surface 0.29 eV (31%) too low and the 3 recombinations 0.28 eV (22%) too high. In rev-vdW-DF2, 29 differences between them of over 0.2 eV (0.87 on average) were 58% off, and 86% had the right sign. So rev-vdW-DF2 missed our pass mark (0.2 eV and 25%, with differences under 50% off and 85% right in sign). RPBE met it. Trends between faces are barely tested. No measured case had a halogen, a precursor or a large ligand, or was on Mo or a silicide. That check is of clean faces. Among spectators only two values were checked, water's binding among O on Ru and CO's barrier to burning among O on Rh (with 0.44 of a layer, against the measured 0.5), and the mean absolute error was 0.18 eV (20% of the mean size) in rev-vdW-DF2, 0.33 (37%) in r²SCAN+rVV10, 0.18 (21%) in optB88-vdW and 0.27 (30%) in RPBE. These are too few for a pass."], "members": [{"member": "none", "note": "The saddle's mode hardly changes the reacting Si–Br distance, so it's mainly another motion, such as a turn, a slide or an approach to the slab.", "rev-vdW-DF2": 0.25, "r²SCAN+rVV10": 0.28, "optB88-vdW": 0.25, "RPBE": 0.38}, {"member": "Si*, 16 in the cell, or 14.3 a nm²", "note": "Its own record lists doubts.", "rev-vdW-DF2": 0.67, "r²SCAN+rVV10": 0.9, "optB88-vdW": 0.8, "RPBE": 0.93}], "agreement": {"margin": 0.05, "all methods but RPBE": {"on_each_member's_sign": {"agree": 2, "disagree": 0}, "on_each_pair's_order": {"agree": 1, "disagree": 0}}, "all methods": {"on_each_member's_sign": {"agree": 2, "disagree": 0}, "on_each_pair's_order": {"agree": 1, "disagree": 0}}, "r²SCAN+rVV10 against rev-vdW-DF2": {"on_each_member's_sign": {"agree": 2, "disagree": 0}, "on_each_pair's_order": {"agree": 1, "disagree": 0}, "mean_difference": 0.13, "mean_absolute_difference_as_percent_of_the_mean_size": 28.3, "mean_absolute_difference_in_changes_between_members_as_percent_of_their_mean_size": 47.6}, "optB88-vdW against rev-vdW-DF2": {"on_each_member's_sign": {"agree": 2, "disagree": 0}, "on_each_pair's_order": {"agree": 1, "disagree": 0}, "mean_difference": 0.065, "mean_absolute_difference_as_percent_of_the_mean_size": 14.1, "mean_absolute_difference_in_changes_between_members_as_percent_of_their_mean_size": 31.0}, "RPBE against rev-vdW-DF2": {"on_each_member's_sign": {"agree": 2, "disagree": 0}, "on_each_pair's_order": {"agree": 1, "disagree": 0}, "mean_difference": 0.195, "mean_absolute_difference_as_percent_of_the_mean_size": 42.4, "mean_absolute_difference_in_changes_between_members_as_percent_of_their_mean_size": 31.0}}}]}